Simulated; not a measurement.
{"title": "HF breaking the Si–O back bond of (*O)₂SiF₂, with H₂O as the proton's relay, on bare α-quartz SiO₂(0001), closed by siloxane bridges (after 2 HF)", "sort": "cleavage of a back bond", "process": "chemical etching, by neutral molecules or atoms in a vacuum, with no ions, light or solvent", "equation": "(*O)₂SiF₂ + HF(g) + H₂O(g) → (*O)SiF₃ + *OH + H₂O(g)", "notation": "A star marks an atom that is bound to the rest of the solid, a dot a dangling bond, and (g) one molecule or atom in the gas.", "surface": "bare α-quartz SiO₂(0001), closed by siloxane bridges. The surface had already been through (*O)₄Si + HF(g) → (*O)₃SiF + *OH. Then came (*O)₃SiF + HF(g) → (*O)₂SiF₂ + *OH. Each earlier step gave the lowest such product that a search found, whatever its barrier.", "molecules": ["HF, hydrogen fluoride", "H₂O, water"], "series": [{"series": "A molecule breaks one of a surface atom's bonds (the etchant: HF; the surface: bare α-quartz SiO₂(0001), closed by siloxane bridges; the site: 1; the bond: to *O (a back bond); the atom's end groups: F₂; the atom's bonds to the solid: 2; the earlier steps: 2 × HF)", "what_changes": "the proton's relay", "here": "H₂O"}, {"series": "A molecule breaks one of a surface atom's bonds (the etchant: HF; the proton's relay: H₂O; the surface: bare α-quartz SiO₂(0001), closed by siloxane bridges; the site: 1; the atom's end groups at first: none; the kind of bond: one to the solid; the earlier steps' gas: HF)", "what_changes": "the number of earlier steps on that atom", "here": "2, (*O)₂SiF₂, bond to *O (a back bond)"}], "method": {"slab": "The slab was cut from the bulk crystal, with five planes of Si. Its lowest layers are held at the bulk's places, and their cut bonds are capped with OH. Its top was annealed with the learned potential PET-MAD-S 1.6, and r²SCAN+rVV10 then chose among several forms. For this record DFT relaxed all but the 56 held atoms of the slab's 130 (Si₃₅H₁₆O₇₇F₂), in a periodic cell of 12.88 by 12.88 Å at 120° (1.44 nm²) that is 25 Å high. The cell's sides and the held atoms' places were set beforehand, with our DFT code, another plane-wave PAW code.", "dft": "Plane-wave PAW DFT in VASP 6.6.1, with a cutoff of 500 eV, the Γ point alone, Gaussian smearing of 0.01 eV and a dipole correction. Each gas is one molecule in a box, at the same cutoff. The PAW datasets are VASP's F_GW_new, H_GW, O_GW_new and Si, whose projectors are applied in real space on slabs. Structures were converged on r²SCAN+rVV10's own forces, to 0.03 eV/Å unless a doubt says otherwise, by our optimiser, in which a learned potential only chooses the next point. Each energy is then a single point from a fresh start, with its total moment held at a whole number. Where a closed shell on a slab had orbitals that polarise easily, or a narrow gap, a start with opposed moments was tried too, and a triplet if that won, if the gap was narrow or, in r²SCAN+rVV10, if one atom had filled and empty levels close together. A molecule with a small gap was tried at other total moments. Other methods began from r²SCAN+rVV10's moments, and on a slab kept an open shell's total. The lowest state is given, and that search can miss a lower one. The values in HSE06-D3(BJ), rev-vdW-DF2 and RPBE are such single points on r²SCAN+rVV10's structures, and not those methods' own minima or saddles. RPBE has no dispersion term, so can put a state that dispersion binds, as it does a large adsorbed molecule, far too high. Short launches in RPBE start each run, seed its spins, and print the charges of r²SCAN+rVV10's orbitals, which they then hold still. Their energies and forces, of which VASP can warn, aren't used. HSE06's exact exchange is on VASP's coarser grid (PRECFOCK = Fast), which by an estimate puts about 1% of such cases off by 0.02 to 0.05 eV, or over 10% of a small value.", "search": "Paths were searched with the potential PET-MAD (PET-MAD-S 1.6, learned from r²SCAN without spin), with D3(BJ) added. From 2 choices of reacting atoms it relaxed 175 poses with the bonds half made, tried to climb from 25 of them to saddles, and drove the bonds from 16 other starts, and found 23 paths, repeats included. 5 of the lowest paths were then tried in DFT. The record gives one that runs downhill from the gas if there is one, and otherwise the lowest, preferring those without side reactions. Each saddle has a negative curvature in DFT, and was followed down on both sides. A lower path, or another reaction altogether, may exist. Any barrier between the gas and the path's start wasn't searched for in DFT. Beside those counts, a second search from 35 new starts, with another learned potential, offered DFT two further paths. The path that is given came from it. The lowest product was also sought by a second search, from new starts. Adsorbed forms were then sought again, by 236 relaxations on PET-MAD, this time also keeping those in which a proton passes to a base. DFT relaxed none of the new forms.", "clusters": "A value “on a cluster” is the slab's in HSE06-D3(BJ), plus the named method's less HSE06-D3(BJ)'s on H7F3O3Si2, which is cut from each structure around the reacting atoms, with H on its 4 cut bonds. A gas is its own cluster. Those runs are PySCF's, all-electron and scalar-relativistic (X2C), with density fitting and no counterpoise correction. The functionals are in x2c-TZVPPall with added diffuse functions, and the VV10 and rVV10 terms are evaluated on densities that were converged without them. CCSD(T) is on restricted Hartree–Fock orbitals in x2c-TZVPPall, with a frozen core, and without the empty natural orbitals that MP2 and HSE06 hardly fill. MP2 adds those orbitals and the step to x2c-QZVPPall with diffuse functions, without extrapolating. Whatever the cluster leaves out, such as most of a molecule's binding by dispersion, stays the hybrid's. As a test of the cut, the change from r²SCAN+rVV10 to HSE06-D3(BJ) in the barrier differs by 0.00 eV between cluster and slab, or 1% of that value. In six steps of deposition, ωB97M-V's values on a cluster lay a mean 0.07 eV (6%) from its values on the whole slab in our DFT code, mostly binding more, and 0.19 eV (25%) for one adsorption.", "zero_point_terms": "They are harmonic, from the vibrations of 11 atoms at and around the reacting bonds, with all the others held. DFT's are from central differences of 0.03 Å, which soften the turning of an X–H, so that a free H₂'s or HF's reads up to about 200i cm⁻¹. "}, "known_errors": ["Where 17 saddles from the same search were set against experiments, mostly for small molecules on silicon and metals, r²SCAN+rVV10's energy from the gas was off by 0.38 eV on average (70% of their mean size), and too low in 16. Against seven measured activation energies of eliminations from silanes, halodisilanes and germanes in the gas, r²SCAN+rVV10 with zero-point terms was off by 0.18 eV on average (8%), and missed our mark on the changes between like reactions (0.28 eV off, or about 100% of their mean size). On those molecules ωB97M-V (7%) and CCSD(T) (5%) met our marks. The highest step of one atom's removal didn't predict the measured activation energies of eight whole etches of Si and SiO₂, and missed our mark. Three of those, all by halogens or their atoms, had a stage for which no path to a stable product was found, and the other five were off by 0.8 eV on average (about 80%). These checks, and any counts of repeated searches, are from calculations in our DFT code, another code. The quickest 26 of 28 steps that were searched afresh in both codes had the same sort of outcome, though in one a search found only a part of the path. Their r²SCAN+rVV10 barriers and other energies differed by a mean 0.018 eV (under 2%), and by at most 0.05 eV but for two reaction energies (0.13 and 0.28 eV), whose searches probably found different products. The other 2 weren't compared.", "In a random 44 steps with a whole barrier, a harder search from another seed moved that by a mean 0.04 eV (3%), and lowered no highest saddle by over 0.05 eV, but in two it found only a barrier 0.3 or 0.5 eV (5 or 48%) higher. Of eight with a partial or stray path, it lowered one by 1.05 eV (75% of those barriers' mean). Of 11 with no barrier, it gave a saddle in one. ", "Energies are electronic ones, extrapolated to no smearing, with no zero-point, thermal or entropy terms and no spin–orbit coupling. They hold for this slab and coverage, and the slab's size wasn't varied for this case.", "A lower adsorbed form may still lie nearby. ", "A surface that earlier steps prepared may not be in its lowest form. "], "reacting_bonds": {"mechanism_searched": "The reacting Si atom gains F, and the O atom from which it parts gains H. The proton goes by way of H₂O, which takes it and gives up one of its own.", "site_and_mechanism": "by a relay", "bonds_to_form": ["Si64–F131", "O133–H132", "O83–H134"], "bonds_to_break": ["F131–H132", "O133–H134", "Si64–O83"]}, "outcome": "One saddle was found on the path. The step's largest rise is from the path's end to the products apart.", "values": [{"quantity": "barrier", "definition": "The energy of the saddle less that of the adsorbed complex. The path itself starts 0.10 eV above the latter, and no barrier between those two was calculated.", "eV": {"r²SCAN+rVV10": 0.29, "CCSD(T) on a cluster": 0.47, "HSE06-D3(BJ)": 0.4, "rev-vdW-DF2": 0.29, "RPBE": 0.66, "ωB97M-V on a cluster": 0.38}, "agreement": "The slab's 3 methods with dispersion span 0.11 eV, or 38% of r²SCAN+rVV10's value.", "zero_point_term_to_add_eV": {"r²SCAN+rVV10": 0.04}}, {"quantity": "saddle's energy from the gas", "definition": "The energy of the saddle less that of the reactants apart. It's negative where the saddle lies below the gas's level.", "eV": {"r²SCAN+rVV10": -0.65, "CCSD(T) on a cluster": -0.25, "HSE06-D3(BJ)": -0.39, "rev-vdW-DF2": -0.52, "RPBE": 0.4, "ωB97M-V on a cluster": -0.41}, "agreement": "The slab's 3 methods with dispersion agree on the sign, and span 0.26 eV, or 40% of r²SCAN+rVV10's value. RPBE, without dispersion, has the opposite sign to r²SCAN+rVV10.", "zero_point_term_to_add_eV": {"r²SCAN+rVV10": 0.21}}, {"quantity": "reverse barrier", "definition": "The energy of the saddle less that of the path's end.", "eV": {"r²SCAN+rVV10": 0.4, "CCSD(T) on a cluster": 0.54, "HSE06-D3(BJ)": 0.45, "rev-vdW-DF2": 0.4, "RPBE": 0.74, "ωB97M-V on a cluster": 0.43}, "agreement": "The slab's 3 methods with dispersion span 0.05 eV, or 12% of r²SCAN+rVV10's value.", "zero_point_term_to_add_eV": {"r²SCAN+rVV10": 0.02}}, {"quantity": "largest rise", "definition": "Each method's own largest rise from one state to a later one, between the reactants and the products, among the states that it calculated. In r²SCAN+rVV10 it's from the path's end to the products apart. In r²SCAN+rVV10 its surface after the step lies 0.20 eV above the lowest product found, so a better way to the gas may need up to that much less.", "eV": {"r²SCAN+rVV10": 0.65, "CCSD(T) on a cluster": 0.54, "HSE06-D3(BJ)": 0.6, "rev-vdW-DF2": 0.59, "RPBE": 0.66, "ωB97M-V on a cluster": 0.57}, "agreement": "The slab's 3 methods with dispersion span 0.06 eV, or 9% of r²SCAN+rVV10's value.", "zero_point_term_to_add_eV": {"r²SCAN+rVV10": -0.1}}, {"quantity": "adsorption energy", "definition": "The energy of the adsorbed complex less that of the reactants apart. It's negative where the gas binds, before it reacts. Only places near the reacting sites were searched.", "eV": {"r²SCAN+rVV10": -0.94, "CCSD(T) on a cluster": -0.73, "HSE06-D3(BJ)": -0.79, "rev-vdW-DF2": -0.81, "RPBE": -0.26, "ωB97M-V on a cluster": -0.79}, "agreement": "The slab's 3 methods with dispersion agree on the sign, and span 0.15 eV, or 16% of r²SCAN+rVV10's value. RPBE, without dispersion, has the same sign as r²SCAN+rVV10.", "zero_point_term_to_add_eV": {"r²SCAN+rVV10": 0.16}}, {"quantity": "reaction energy", "definition": "The energy of the products apart less that of the reactants apart. It's negative where the step releases energy. The surface after was relaxed from this path's end, and may not be in its lowest form.", "eV": {"r²SCAN+rVV10": -0.41, "CCSD(T) on a cluster": -0.25, "HSE06-D3(BJ)": -0.24, "rev-vdW-DF2": -0.32, "RPBE": -0.1, "ωB97M-V on a cluster": -0.27}, "agreement": "The slab's 3 methods with dispersion agree on the sign, and span 0.17 eV, or 41% of r²SCAN+rVV10's value. RPBE, without dispersion, has the same sign as r²SCAN+rVV10.", "zero_point_term_to_add_eV": {"r²SCAN+rVV10": 0.09}}, {"quantity": "reaction energy to the lowest product found", "definition": "The same equation's energy, to the lowest product of a separate search over sites and conformers, which a learned potential proposed and DFT relaxed. No path to that product was calculated. This case's series take this value. Its route or site: by a relay. In it Si64 is bonded to F129, F127, F131 and O83; O120 is bonded to H134 and Si85; F131 is bonded to Si64; H134 is bonded to O120.", "eV": {"r²SCAN+rVV10": -0.61, "HSE06-D3(BJ)": -0.5, "rev-vdW-DF2": -0.55, "RPBE": -0.39}, "agreement": "The slab's 3 methods with dispersion agree on the sign, and span 0.11 eV, or 18% of r²SCAN+rVV10's value. RPBE, without dispersion, has the same sign as r²SCAN+rVV10."}, {"quantity": "reaction energy before anything leaves", "definition": "The energy of the path's end less that of the reactants apart.", "eV": {"r²SCAN+rVV10": -1.05, "CCSD(T) on a cluster": -0.79, "HSE06-D3(BJ)": -0.84, "rev-vdW-DF2": -0.91, "RPBE": -0.34, "ωB97M-V on a cluster": -0.84}, "agreement": "The slab's 3 methods with dispersion agree on the sign, and span 0.21 eV, or 20% of r²SCAN+rVV10's value. RPBE, without dispersion, has the same sign as r²SCAN+rVV10.", "zero_point_term_to_add_eV": {"r²SCAN+rVV10": 0.19}}, {"quantity": "desorption energy of what leaves", "definition": "The energy of the products apart less that of the path's end. It includes the surface's relaxation afterwards, and no barrier to it was searched for. In r²SCAN+rVV10 its surface after the step lies 0.20 eV above the lowest product found, so a better way to the gas may need up to that much less.", "eV": {"r²SCAN+rVV10": 0.65, "CCSD(T) on a cluster": 0.54, "HSE06-D3(BJ)": 0.6, "rev-vdW-DF2": 0.59, "RPBE": 0.24, "ωB97M-V on a cluster": 0.57}, "agreement": "The slab's 3 methods with dispersion agree on the sign, and span 0.06 eV, or 9% of r²SCAN+rVV10's value. RPBE, without dispersion, has the same sign as r²SCAN+rVV10.", "zero_point_term_to_add_eV": {"r²SCAN+rVV10": -0.1}}], "rate_constants": {"about": "log₁₀ of rates in s⁻¹ over one saddle at one site, by harmonic transition-state theory. Each takes its method's energies, and r²SCAN+rVV10's quantum vibrations of the atoms that the zero-point terms cover, with those under 50 cm⁻¹ raised to that. The spread is that of the methods with dispersion. It isn't the whole error, since tunnelling, other paths, anharmonic motion and the other atoms' entropy are left out. None is given where a barrier is too low for the theory, or from a molecule that the method binds by under 3kT. They haven't been checked against measurements, and aren't rates of growth or etching.", "tables": [{"of": "From the adsorbed complex over the saddle. The molecule can desorb instead, so this doesn't rank gases by how readily they react. The products lie above this saddle, so the whole step can be far slower.", "rates": [{"celsius": 25, "log10_per_second": {"r²SCAN+rVV10": 5.3, "CCSD(T) on a cluster": 2.3, "HSE06-D3(BJ)": 3.4, "rev-vdW-DF2": 5.4, "RPBE": -1.0, "ωB97M-V on a cluster": 3.8}, "spread_in_decades": 3.1}, {"celsius": 250, "log10_per_second": {"r²SCAN+rVV10": 7.3, "CCSD(T) on a cluster": 5.6, "HSE06-D3(BJ)": 6.2, "rev-vdW-DF2": 7.3, "RPBE": null, "ωB97M-V on a cluster": 6.4}, "spread_in_decades": 1.7}, {"celsius": 600, "log10_per_second": {"r²SCAN+rVV10": 8.3, "CCSD(T) on a cluster": 7.2, "HSE06-D3(BJ)": 7.6, "rev-vdW-DF2": 8.3, "RPBE": null, "ωB97M-V on a cluster": 7.8}, "spread_in_decades": 1.1}]}, {"of": "Backwards from the path's end over the saddle. The molecule can desorb instead, so this doesn't rank gases by how readily they react.", "rates": [{"celsius": 25, "log10_per_second": {"r²SCAN+rVV10": 4.3, "CCSD(T) on a cluster": 2.1, "HSE06-D3(BJ)": 3.5, "rev-vdW-DF2": 4.4, "RPBE": -1.5, "ωB97M-V on a cluster": 3.8}, "spread_in_decades": 2.3}, {"celsius": 250, "log10_per_second": {"r²SCAN+rVV10": 7.1, "CCSD(T) on a cluster": 5.8, "HSE06-D3(BJ)": 6.6, "rev-vdW-DF2": 7.2, "RPBE": 3.8, "ωB97M-V on a cluster": 6.8}, "spread_in_decades": 1.4}, {"celsius": 600, "log10_per_second": {"r²SCAN+rVV10": 8.5, "CCSD(T) on a cluster": 7.7, "HSE06-D3(BJ)": 8.2, "rev-vdW-DF2": 8.6, "RPBE": null, "ωB97M-V on a cluster": 8.3}, "spread_in_decades": 0.9}]}]}, "notes": ["Where two minima follow each other on the path, the saddle between them wasn't located. They can differ in conformation or in bonding.", "Si64–O83 parted between intermediate 1 and the path's end, along a rough scan that rose by 0.04 eV at most and stayed below the highest saddle."], "states": {"about": "All of these are r²SCAN+rVV10's, unless a key names another method. An atom's number is its place in the cell, and a bonded neighbour is any atom within about 1.3 times the sum of the covalent radii, which at a saddle can be a mere contact. Energies count from the surface before the step, with any arriving gas far away. An imaginary wavenumber is from DFT's curvature along a direction that the optimiser's model gave, so its size is roughly a lower limit. Stiff vibrations are the harmonic ones above 1300 cm⁻¹, of the atoms around the reacting bonds alone. A slab's gap and edges are those of the whole thin slab at its k-points, surface states and underside included, so they aren't the material's own. Where a molecule has no bound empty level, its LUMO is a state of its box. The dipole is the whole cell's, and is positive where its positive end is on top. Bader's charges are from VASP's smooth valence density, in basins that critic2 found, and in tests lay up to 0.23 e from those of our DFT code (about 6% of Si's, and 10% of H's). ", "in_order": [{"state": "the surface before the step", "is": "a minimum", "lengths_Å": {"Si64–O83": 1.61}, "bonded_neighbours_Å": {"Si64": "F129 1.56, F127 1.57, O83 1.61, O120 1.61", "O83": "Si64 1.61, Si90 1.61"}, "bader_charges_e": {"Si64": 3.27, "O83": -1.61}, "gap_eV": {"r²SCAN+rVV10": 6.34, "HSE06-D3(BJ)": 7.52}, "band_edges_from_the_vacuum_eV": {"r²SCAN+rVV10": {"highest_filled": -8.85, "lowest_empty": -2.51}, "HSE06-D3(BJ)": {"highest_filled": -9.76, "lowest_empty": -2.25}}, "dipole_e_Å": -0.56, "angles_deg": {"Si64–O83–Si90": 128}}, {"state": "the first arriving gas", "is": "a molecule of HF", "lengths_Å": {"F131–H132": 0.92}, "stiff_vibrations_per_cm": [4055], "bonded_neighbours_Å": {"F131": "H132 0.92", "H132": "F131 0.92"}, "bader_charges_e": {"F131": -0.77, "H132": 0.77}, "homo_lumo_gap_eV": {"r²SCAN+rVV10": 9.72, "HSE06-D3(BJ)": 10.73}}, {"state": "the second arriving gas", "is": "a molecule of H₂O", "lengths_Å": {"O133–H134": 0.96}, "stiff_vibrations_per_cm": [1629, 3778, 3882], "bonded_neighbours_Å": {"O133": "H134 0.96, H135 0.96", "H134": "O133 0.96"}, "bader_charges_e": {"O133": -1.25, "H134": 0.62}, "homo_lumo_gap_eV": {"r²SCAN+rVV10": 7.19, "HSE06-D3(BJ)": 7.95}}, {"state": "the adsorbed complex", "is": "a minimum off the path, the lowest that was found with the gas whole, which may lie at another site", "energy_eV": -0.94, "lengths_Å": {"O133–H132": 1.56, "F131–H132": 0.97, "O133–H134": 0.97, "F131–Si85": 2.83, "H134–F127": 2.07}, "stiff_vibrations_per_cm": [1634, 3100, 3728, 3813], "bonded_neighbours_Å": {"Si85": "O120 1.59, O78 1.60, O77 1.61, O50 1.67", "F127": "Si64 1.59", "F131": "H132 0.97", "H132": "F131 0.97", "O133": "H135 0.96, H134 0.97", "H134": "O133 0.97"}, "bader_charges_e": {"Si85": 3.25, "F127": -0.84, "F131": -0.82, "H132": 0.77, "O133": -1.27, "H134": 0.66, "sum over the atoms from the gas": 0.01}, "gap_eV": {"r²SCAN+rVV10": 6.32, "HSE06-D3(BJ)": 7.51}, "dipole_e_Å": -0.57}, {"state": "the path's start", "is": "a minimum", "energy_eV": -0.84, "lengths_Å": {"Si64–F131": 2.56, "O133–H132": 1.53, "O83–H134": 3.24, "F131–H132": 0.97, "O133–H134": 0.96, "Si64–O83": 1.62}}, {"state": "the saddle", "is": "a saddle", "energy_eV": -0.65, "lengths_Å": {"Si64–F131": 1.7, "O133–H132": 1.05, "O83–H134": 2.04, "F131–H132": 1.38, "O133–H134": 0.98, "Si64–O83": 1.74}, "angles_deg": {"H132–F131–Si64": 120, "O83–Si64–F131": 86, "F131–H132–O133": 169, "H134–O133–H132": 99, "O133–H134–O83": 117, "Si64–O83–H134": 119}, "stiff_vibrations_per_cm": [1376, 1693, 1707, 2427, 3042, 3540], "bonded_neighbours_Å": {"Si64": "F127 1.59, F129 1.63, F131 1.70, O120 1.70, O83 1.74", "O83": "Si90 1.59, Si64 1.74", "F131": "Si64 1.70", "H132": "O133 1.05", "O133": "H134 0.98, H135 1.01, H132 1.05", "H134": "O133 0.98"}, "bader_charges_e": {"Si64": 3.29, "O83": -1.61, "F131": -0.82, "H132": 0.72, "O133": -1.3, "H134": 0.71}, "gap_eV": {"r²SCAN+rVV10": 5.97, "HSE06-D3(BJ)": 7.16}, "dipole_e_Å": -0.56}, {"state": "intermediate 1", "is": "a minimum", "energy_eV": -1.0, "lengths_Å": {"Si64–F131": 1.6, "O133–H132": 0.97, "O83–H134": 1.04, "F131–H132": 2.26, "O133–H134": 1.46, "Si64–O83": 2.0}, "stiff_vibrations_per_cm": [1451, 1638, 2382, 3611, 3772], "bonded_neighbours_Å": {"Si64": "F127 1.58, F131 1.60, F129 1.62, O120 1.66, O83 2.00", "O83": "H134 1.04, Si90 1.63, Si64 2.00", "F131": "Si64 1.60", "H132": "O133 0.97", "O133": "H132 0.97, H135 0.97", "H134": "O83 1.04"}, "bader_charges_e": {"Si64": 3.29, "O83": -1.53, "F131": -0.84, "H132": 0.66, "O133": -1.25, "H134": 0.69}, "gap_eV": {"r²SCAN+rVV10": 6.3, "HSE06-D3(BJ)": 7.5}, "dipole_e_Å": -0.53}, {"state": "the path's end", "is": "a minimum", "energy_eV": -1.05, "lengths_Å": {"Si64–F131": 1.57, "O133–H132": 0.96, "O83–H134": 1.01, "F131–H132": 2.42, "O133–H134": 1.58, "Si64–O83": 2.87}, "stiff_vibrations_per_cm": [1632, 2905, 3665, 3799], "bonded_neighbours_Å": {"Si64": "F127 1.56, F131 1.57, F129 1.57, O120 1.61", "O83": "H134 1.01, Si90 1.61", "F131": "Si64 1.57", "H132": "O133 0.96", "O133": "H132 0.96, H135 0.97", "H134": "O83 1.01"}, "bader_charges_e": {"Si64": 3.28, "O83": -1.51, "F131": -0.83, "H132": 0.65, "O133": -1.25, "H134": 0.7}, "gap_eV": {"r²SCAN+rVV10": 6.2, "HSE06-D3(BJ)": 7.38}, "dipole_e_Å": -0.25}, {"state": "the surface after the step", "is": "a minimum", "lengths_Å": {"Si64–F131": 1.56, "O83–H134": 0.97, "Si64–O83": 2.94}, "stiff_vibrations_per_cm": [3765], "bonded_neighbours_Å": {"Si64": "F127 1.56, F131 1.56, F129 1.57, O120 1.62", "O83": "H134 0.97, Si90 1.62", "F131": "Si64 1.56", "H134": "O83 0.97"}, "bader_charges_e": {"Si64": 3.28, "O83": -1.48, "F131": -0.83, "H134": 0.69}, "gap_eV": {"r²SCAN+rVV10": 6.25, "HSE06-D3(BJ)": 7.44}, "band_edges_from_the_vacuum_eV": {"r²SCAN+rVV10": {"highest_filled": -8.64, "lowest_empty": -2.39}, "HSE06-D3(BJ)": {"highest_filled": -9.56, "lowest_empty": -2.12}}, "dipole_e_Å": -0.46}, {"state": "the leaving gas", "is": "a molecule of H₂O", "lengths_Å": {"O133–H132": 0.96}, "stiff_vibrations_per_cm": [1634, 3776, 3879], "bonded_neighbours_Å": {"H132": "O133 0.96", "O133": "H132 0.96, H135 0.96"}, "bader_charges_e": {"H132": 0.62, "O133": -1.23}, "homo_lumo_gap_eV": {"r²SCAN+rVV10": 7.2, "HSE06-D3(BJ)": 7.96}}]}, "structures": {"about": "Positions in Å of the reacting groups and the atoms that hold them, with the vacuum along +z. The minima and saddles are r²SCAN+rVV10's. The slab is periodic in its plane, so two bonded atoms may be printed a cell apart.", "the path's start": "Si64 -1.53 2.71 15.24; O83 -2.69 3.57 14.51; Si90 -3.80 3.01 13.48; O120 -0.84 1.93 13.97; F127 -2.05 1.55 16.16; F129 -0.43 3.55 15.97; F131 -2.76 3.84 17.18; H132 -2.94 4.75 16.89; O133 -3.23 6.14 16.30; H134 -4.12 6.10 15.92; H135 -2.66 6.25 15.52", "the saddle": "Si64 -1.42 2.62 15.35; O83 -2.67 3.52 14.55; Si90 -3.75 2.97 13.50; O120 -0.96 1.99 13.83; F127 -2.39 1.64 16.14; F129 -0.01 2.09 16.00; F131 -1.21 4.01 16.31; H132 -2.10 5.06 16.19; O133 -2.83 5.76 15.93; H134 -3.46 5.17 15.46; H135 -2.42 6.28 15.17", "the path's end": "Si64 -1.16 1.83 15.70; O83 -2.71 3.74 14.22; Si90 -3.88 3.06 13.35; O120 -0.80 1.86 14.12; F127 -2.61 1.35 16.00; F129 -0.17 0.83 16.41; F131 -0.96 3.23 16.39; H132 -2.27 5.24 16.70; O133 -2.96 5.50 16.08; H134 -2.92 4.41 14.94; H135 -2.57 6.23 15.56"}, "notes_on_the_results": {"doubts": ["Its highest filled level lies at its back."]}, "run_times": ["search for the lowest product with the learned potential PET-MAD and D3(BJ), 4 runs (128 to 135 atoms): 300 to 674 s each on 16 vCPUs (AMD EPYC, Intel Xeon).", "relaxations with the learned potential PET-MAD and D3(BJ), 2 runs (128 to 130 atoms): 49 to 226 s each on 8 vCPUs (AMD EPYC, Intel Xeon).", "search for the step's paths with the learned potential PET-MAD and D3(BJ) (135 atoms): 7,607 s on 16 vCPUs (AMD EPYC).", "starts for a second search with the learned potential PET-MAD and D3(BJ) (135 atoms): 482 s on 8 vCPUs (AMD EPYC).", "searches for saddles and their ends with a learned potential, and not DFT (135 atoms): 49 s on one shared H100.", "single points on a second search's paths with the learned potential PET-MAD and D3(BJ) (135 atoms): 144 s on 4 vCPUs (AMD EPYC).", "first guesses at the step's saddles with the learned potential PET-MAD and D3(BJ) (132 atoms): 440 s on 16 vCPUs (AMD EPYC).", "relaxations with a learned potential, and not DFT (132 atoms): 56 s on one shared H100.", "checks of the proposed structures with the learned potential PET-MAD and D3(BJ) (132 atoms): 40 s on 8 vCPUs (AMD EPYC).", "search for adsorbed complexes with the learned potential PET-MAD and D3(BJ), 2 runs (135 atoms): 601 to 778 s each on 16 vCPUs (Intel Xeon).", "single points of a molecule or a capped cluster in HSE06-D3(BJ), ωB97M-V, r²SCAN+rVV10, in a triple-zeta basis, in PySCF, 9 runs (2 to 15 atoms): 8 to 119 s each on 8 vCPUs (AMD EPYC, Intel Xeon).", "CCSD(T) of a molecule or a capped cluster in a triple-zeta basis, with MP2 in a quadruple-zeta one, in PySCF, 4 runs (2 to 10 atoms): 6 to 146 s each on 8 vCPUs (AMD EPYC).", "CCSD(T) of a molecule or a capped cluster in a triple-zeta basis, with MP2 in a quadruple-zeta one, in PySCF, 5 runs (12 to 15 atoms): 171 to 343 s each on 16 vCPUs (AMD EPYC, Intel Xeon)."]}